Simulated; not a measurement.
{"formula": "Zn2Sn2AsP3", "space_group": "C2", "property": "point defect", "of": {"defect": "Ni on Sn's site"}, "method": {"name": "HSE06 supercell at one k-point, with the atoms held where r²SCAN left them after a search in PBEsol, and corrected for its size", "program": "VASP 6.6.1, with our DFT code for the band gap and the permittivities, and pydefect 0.10.1 for the correction", "known_error": "Twelve levels of V to Ni in five semiconductors, none an oxide or halide, lay 0.2 eV too near the valence band on average and up to 0.75."}, "notes": ["Charges from +2 to −4 were calculated, in a supercell of 48 atoms whose images lie 10.7 Å apart. There, at one mean-value k-point, away from Γ, VASP relaxed 30 defect structures with PBEsol, and then, with r²SCAN, the best at each charge that the defect held. A relaxation stops, often at its first step in the second functional, once it is predicted to gain under 4 meV more in the first or 8 meV in the second, and that gain is counted. One that runs out of steps may have up to 50 meV left. The size correction (after Kumagai and Oba) uses a static permittivity of 13.2 to 13.7 by axis.", "Where Ni has a partly filled d or f shell, its levels are less sure, since its structures and spins come from semilocal functionals, and a hybrid too can misplace such a shell.", "Only the nearest neighbours are listed, so longer bonds may be left out."], "caution": "Some of these results are doubtful; see the notes after them.", "values": {"host_band_gap_eV": 1.39, "stable_charges": null, "transition_levels": [{"charges": "+1/-1", "above_valence_band_eV": null, "below_conduction_band_eV": null}, {"charges": "-1/-2", "above_valence_band_eV": 0.72, "below_conduction_band_eV": 0.67}]}, "structure": {"cell": {"a": 12.781, "b": 5.695, "c": 5.71, "beta": 116.55}, "sites": [["Zn", "4c", 0.1293, 0, 0.8695], ["Sn", "4c", 0.1256, 0.512, 0.379], ["As", "2a", 0, 0.229, 0], ["P", "2b", 0, 0.7797, 0.5], ["P", "4c", 0.2501, 0.2582, 0.7693]], "relaxed_in": "r²SCAN", "starting_structure": "a calculated one from the Open Quantum Materials Database"}, "ground_state": {"method": "r²SCAN", "program": "our DFT code", "energy_above_hull_meV_per_atom": 3, "magnetic_order": "none"}, "notes_on_the_results": {"notes": ["VASP then ran HSE06 on six of the defect's structures and on the perfect cell, with the atoms held. Those are the states that were stable in r²SCAN or might become so, with any other spin that lay lowest in PBEsol but that neither of the two could hold, and the hybrid hasn't tested any other charge. The valence-band top is the perfect cell's highest level, moved by r²SCAN's step from its k-point to the true top, and the gap of 1.4 eV is HSE06's by our DFT code. These values leave out spin–orbit coupling, which narrows the ground state's gap by 0.04 eV.", "At a charge of 0 it was run only without spin, between two states that have spin. So a lower state there may have been missed, and the level that skips it isn't settled.", "A carrier is widely spread in the hybrid. In so small a cell its exchange with itself and the size correction then make its level too deep, so that isn't settled.", "As the Fermi level rises through the gap, the defect's charge seems to go from +1 to −1, then −2. (+1/−1) isn't settled, and came out 0.16 eV above the valence-band top and 1.23 eV below the conduction-band bottom. It takes more than one electron at once, but there the charge 0 lies 0.03 eV higher, so near that a negative U isn't shown. (−1/−2) lies 0.72 eV above the valence-band top and 0.67 eV below the conduction-band bottom.", "Counting from the valence-band top, the study from r²SCAN's energies, in the same gap, has (0/−1) at 0.47 eV; (−1/−2) at 0.98 eV. Not all of that study's levels are settled.", "At a charge of −2, with two unpaired electrons and 79% of the atoms' spin on one Ni, it has 3 P at 2.25 to 2.28 Å and 1 As at 2.42 Å, where Sn had 3 P at 2.53 Å and 1 As at 2.60 Å. At a charge of −1, with three unpaired electrons and 59% of the atoms' spin on one Ni, it has 3 P at 2.25 Å and 1 As at 2.37 Å, where Sn had 3 P at 2.53 Å and 1 As at 2.60 Å. At a charge of +1, with one unpaired electron and 76% of the atoms' spin on one Ni, it has 3 P at 2.20 to 2.22 Å and 1 As at 2.33 Å, where Sn had 3 P at 2.53 Å and 1 As at 2.60 Å.", "At a charge of −3, HSE06 leaves a force of 0.8 eV/Å, net of any in the perfect cell, on an atom of a localised state that misses being stable by 0.49 eV, so that state might gain up to some tenths of an eV by relaxing. At a charge of +1 a carrier has a wide orbital, which in so small a cell gains up to 0.12 eV too much by exchange with itself, so it may be bound that much less.", "The remaining notes are on the crystal's structure and ground state.", "At its size, the gap in r²SCAN is typically 20 to 40% too narrow, by our tests, and can be under half the real one."]}, "run_times": {"this_property": ["Our DFT code, r²SCAN single point (8 atoms, 48 k-points): 13 s on 4 vCPUs (Intel Xeon Platinum 8488C).", "Our DFT code, HSE06 single point with band energies (8 atoms, 75 k-points, bands at 3 k-points): 86 s on 16 vCPUs (Intel Xeon).", "Our DFT code, r²SCAN single point with band energies (8 atoms, 5×5×5 k-mesh, bands at 4 k-points): 14 s on 4 vCPUs (Intel Xeon).", "Our DFT code, r²SCAN DFPT Γ-point phonons, permittivity and Born charges with their ground state (8 atoms, 128 k-points, 9×9×9 k-mesh for the density and further k-points of its own for the field's response): 2.2 min on 16 vCPUs (AMD EPYC).", "pydefect, finite-size charge corrections, 36 runs: 1 to 4 s each on 4 vCPUs, summing to 82 s.", "Its runs, timed or not, include those on the perfect crystal, and the semilocal search for the defect's structures."]}}